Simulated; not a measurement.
{"material": "Ir₂P on diamond(110)", "family": "contacts to diamond", "design": {"semiconductor": "diamond", "face": "(110)", "contact": "Ir2P", "termination": null}, "name": "Ir₂P on diamond(110)", "semiconductor": "diamond", "semiconductor_face": "(110)", "contact": "Ir2P", "contact_structure": "relaxed from COD 1539075", "contact_space_group": "Fm-3m", "spin": "none, so any magnetic order is left out", "terminating_element": null, "segregated_element": null, "method": "Periodic cells of alternating semiconductor and contact, each with two interfaces and its own orientation of the contact, which takes the strain. The learned potential PET-MAD chose each cell's endings and arrangement. Our DFT code then relaxed all but the semiconductor's middle in r²SCAN (PAW, 480 eV). A barrier joins r²SCAN's Fermi level to the bulk's HSE06 band edges through the electrostatic potential in that middle, with spin–orbit coupling in the valence edge. It and the interface energy are means of the cell's two interfaces. The interface energy is against the bulk semiconductor and the strained contact, whose strain energy is the learned potential's, at the chemical potentials given, which are in the middle of any range that is left free, and against the pure element for any added atoms. That with no reservoir has each cell at the potentials that favour it least, of those that the two crystals allow. A relaxation has settled once its forces are under 0.12 eV/Å and the next step promises under 0.03 eV, or once they are under 0.35 eV/Å and two steps have gained under 0.03 eV.", "check_against_measurements": {"summary": "This method failed its comparison with measurements on such contacts. Against published hole barriers of 38 contacts on bare or terminated diamond, it was 0.62 eV off (root mean square), and 0.31 eV too high on average. The difference between two contacts or terminations was 0.66 eV off, which ties with the 0.67 eV of predicting none. Compounds and interface energies are unchecked. That comparison came before terminated faces were made to keep their order, and a rerun of most of those cases was no better. The calculated gap is 5.30 eV, against a measured 5.47 (as quoted by Baumann and Nemanich, Journal of Applied Physics 83, 2072, 1998). So these values are this method's, and aren't known to be a real contact's.", "properties": {}}, "notes": ["with one cell, the barrier is that of the arrangement found, and another search could give a different one", "every interface is clean and at 0 K; the search lets the outer 3 to 4 Å of each crystal mix, which for a reactive metal can take up most or all of the contact, as that may be only 11 Å thick", "the search is short and can miss the lowest arrangement, and the barriers have no image lowering or band bending", "the k-mesh is shifted to leave out the zone's centre, so states at a band's very edge aren't sampled; a negative barrier means that the Fermi level lies in the band, and its size is rough", "VASP supplied the band edges' small steps from the k-mesh to the true extrema, and the spin–orbit shift"], "electron_barrier_eV": 4.37, "hole_barrier_eV": 0.93, "hse06_band_gap_eV": 5.3, "interface_energy_J_per_m2": 3.64, "interface_energy_with_no_reservoir_J_per_m2": 3.64, "values_are": "means over the cells", "cells_without_a_result": 0, "barrier_standard_error_eV": 0.14, "barrier_standard_error_is": "from the 0.14 eV by which such a contact's cells usually scatter", "chemical_potentials_against_the_elements_eV": {"C": 0.0, "Ir": -0.36, "P": -0.71}, "cells": [{"contact_face": "(111)", "contact_strains_percent": [4.8, -3.7], "area_angstrom2": 53.8, "formula": "C144Ir32P16", "electron_barrier_eV": 4.37, "hole_barrier_eV": 0.93, "interface_energy_J_per_m2": 3.64, "k_mesh": [4, 4, 1], "largest_force_eV_per_angstrom": 0.276, "relaxation_settled": true, "thickest_mixed_layer_angstrom": 0.0, "contact_atoms": 48, "contact_atoms_over_3.6_angstrom_from_the_semiconductors": 24, "structure_from_the_learned_potential": {"lattice_angstrom": [[0.0, 7.121, 0.0], [-7.553, 0.0, 0.0], [2.515, 0.035, 28.581]], "species": ["Ir", "Ir", "Ir", "Ir", "Ir", "Ir", "Ir", "Ir", "P", "P", "P", "P", "Ir", "Ir", "Ir", "Ir", "C", "C", "C", "C", "C", "C", "C", "C", "C", "C", "C", "C", "C", "C", "C", "C", "C", "C", "C", "C", "C", "C", "C", "C", "C", "C", "C", "C", "C", "C", "C", "C", "C", "C", "C", "C", "C", "C", "C", "C", "C", "C", "C", "C", "C", "C", "C", "C", "C", "C", "C", "C", "C", "C", "C", "C", "C", "C", "C", "C", "C", "C", "C", "C", "C", "C", "C", "C", "C", "C", "C", "C", "C", "C", "C", "C", "C", "C", "C", "C", "C", "C", "C", "C", "C", "C", "C", "C", "C", "C", "C", "C", "C", "C", "C", "C", "C", "C", "C", "C", "C", "C", "C", "C", "C", "C", "C", "C", "C", "C", "C", "C", "C", "C", "C", "C", "C", "C", "C", "C", "C", "C", "C", "C", "C", "C", "C", "C", "C", "C", "C", "C", "C", "C", "C", "C", "C", "C", "C", "C", "C", "C", "C", "C", "Ir", "Ir", "Ir", "Ir", "P", "P", "P", "P", "Ir", "Ir", "Ir", "Ir", "Ir", "Ir", "Ir", "Ir", "P", "P", "P", "P", "Ir", "Ir", "Ir", "Ir", "Ir", "Ir", "Ir", "Ir", "P", "P", "P", "P"], "cartesian_positions_angstrom": [[-0.308, 4.979, -11.939], [-2.211, 1.419, -11.938], [-5.985, 1.399, -11.868], [-4.088, 4.96, -11.868], [-2.156, 6.255, -10.312], [-0.364, 2.694, -10.311], [-4.056, 2.662, -10.24], [-6.02, 6.222, -10.24], [-0.381, 4.938, -9.625], [-2.14, 1.376, -9.623], [-5.892, 1.412, -9.539], [-4.183, 4.974, -9.541], [-3.964, 0.297, -8.506], [-6.117, 3.858, -8.503], [-2.32, 4.16, -8.486], [-0.206, 0.6, -8.485], [-2.499, 2.656, -6.983], [-3.806, 1.79, -6.985], [-6.267, 5.351, -6.982], [-0.023, 6.216, -6.982], [-5.109, 2.623, -6.949], [-1.191, 1.842, -6.943], [-1.333, 5.404, -6.946], [-4.966, 6.187, -6.946], [-2.579, 6.255, -6.862], [-7.498, 2.693, -6.861], [-3.72, 5.346, -6.836], [-6.356, 1.785, -6.828], [-1.28, 4.461, -5.683], [-1.239, 0.903, -5.678], [-5.022, -0.006, -5.673], [-2.512, 3.535, -5.67], [-5.05, 3.554, -5.68], [-6.283, 4.473, -5.67], [-6.308, 0.834, -5.666], [-3.767, 4.4, -5.67], [-2.525, 0.064, -5.67], [-3.79, 0.917, -5.67], [-0.011, 7.092, -5.664], [0.005, 3.621, -5.669], [-6.287, 5.347, -4.407], [-5.025, 6.226, -4.403], [-1.271, 5.342, -4.407], [-6.297, 1.776, -4.402], [-2.511, 2.665, -4.407], [-0.008, 6.22, -4.401], [-1.249, 1.785, -4.403], [-5.042, 2.67, -4.408], [-2.52, 6.244, -4.406], [-3.77, 5.332, -4.4], [-3.782, 1.788, -4.404], [-7.551, 2.682, -4.405], [0.0, 0.0, -3.147], [-1.259, 4.451, -3.147], [0.0, 3.561, -3.147], [-1.259, 0.89, -3.147], [-5.036, 0.0, -3.147], [-6.294, 4.451, -3.147], [-5.036, 3.561, -3.147], [-6.294, 0.89, -3.147], [-2.518, 0.0, -3.147], [-3.777, 4.451, -3.147], [-2.518, 3.561, -3.147], [-3.777, 0.89, -3.147], [-6.294, 1.78, -1.888], [0.0, 6.231, -1.888], [-6.294, 5.341, -1.888], [0.0, 2.67, -1.888], [-3.777, 1.78, -1.888], [-5.036, 6.231, -1.888], [-3.777, 5.341, -1.888], [-5.036, 2.67, -1.888], [-1.259, 1.78, -1.888], [-2.518, 6.231, -1.888], [-1.259, 5.341, -1.888], [-2.518, 2.67, -1.888], [-5.036, 3.561, -0.629], [-6.294, 0.89, -0.629], [-5.036, 0.0, -0.629], [-6.294, 4.451, -0.629], [-2.518, 3.561, -0.629], [-3.777, 0.89, -0.629], [-2.518, 0.0, -0.629], [-3.777, 4.451, -0.629], [0.0, 3.561, -0.629], [-1.259, 0.89, -0.629], [0.0, 0.0, -0.629], [-1.259, 4.451, -0.629], [-3.777, 5.341, 0.629], [-5.036, 2.67, 0.629], [-3.777, 1.78, 0.629], [-5.036, 6.231, 0.629], [-1.259, 5.341, 0.629], [-2.518, 2.67, 0.629], [-1.259, 1.78, 0.629], [-2.518, 6.231, 0.629], [-6.294, 5.341, 0.629], [-7.553, 2.67, 0.629], [-6.294, 1.78, 0.629], [-7.553, 6.231, 0.629], [-2.518, 0.0, 1.888], [-3.777, 4.451, 1.888], [-2.518, 3.561, 1.888], [-3.777, 0.89, 1.888], [0.0, 0.0, 1.888], [-1.259, 4.451, 1.888], [0.0, 3.561, 1.888], [-1.259, 0.89, 1.888], [-5.036, 0.0, 1.888], [-6.294, 4.451, 1.888], [-5.036, 3.561, 1.888], [-6.294, 0.89, 1.888], [-1.259, 1.78, 3.147], [-2.518, 6.231, 3.147], [-1.259, 5.341, 3.147], [-2.518, 2.67, 3.147], [-6.294, 1.78, 3.147], [-7.553, 6.231, 3.147], [-6.294, 5.341, 3.147], [-7.553, 2.67, 3.147], [-3.777, 1.78, 3.147], [-5.036, 6.231, 3.147], [-3.777, 5.341, 3.147], [-5.036, 2.67, 3.147], [-1.251, 4.456, 4.4], [-3.776, 0.897, 4.402], [-2.524, 0.002, 4.405], [-7.542, 0.005, 4.408], [-5.03, 7.113, 4.406], [0.007, 3.554, 4.402], [-2.507, 3.563, 4.403], [-6.283, 0.885, 4.402], [-1.261, 0.879, 4.404], [-5.028, 3.566, 4.407], [-3.763, 4.449, 4.405], [-6.291, 4.447, 4.407], [-1.266, 1.754, 5.668], [-5.024, 6.173, 5.668], [-3.787, 1.836, 5.67], [-1.247, 5.395, 5.668], [-5.045, 2.698, 5.672], [-7.54, 6.253, 5.668], [-3.763, 5.317, 5.671], [-0.008, 2.612, 5.664], [-6.306, 5.331, 5.682], [-6.276, 1.77, 5.677], [-2.497, 2.677, 5.674], [-2.532, 6.238, 5.674], [-3.835, 0.878, 6.83], [-1.198, 4.442, 6.832], [-4.982, 7.1, 6.863], [-0.054, 3.538, 6.86], [-6.225, 0.834, 6.944], [-6.366, 4.392, 6.942], [-2.588, 0.045, 6.944], [-2.446, 3.604, 6.949], [-7.531, 0.014, 6.982], [-1.287, 0.878, 6.98], [-5.057, 3.579, 6.985], [-3.747, 4.441, 6.983], [-7.35, 5.64, 8.488], [-5.244, 2.08, 8.488], [-3.594, 5.935, 8.501], [-1.441, 2.372, 8.504], [-3.375, 1.266, 9.536], [-1.661, 4.821, 9.54], [-5.412, 4.856, 9.626], [-7.179, 1.291, 9.626], [-3.499, 3.571, 10.241], [-1.54, 0.009, 10.241], [-7.192, 3.54, 10.31], [-5.396, 7.102, 10.311], [-3.466, 1.274, 11.868], [-1.571, 4.834, 11.869], [-5.344, 4.816, 11.938], [-7.247, 1.255, 11.938], [-1.587, 0.096, 12.69], [-7.242, 3.642, 12.708], [-5.351, 0.082, 12.708], [-3.453, 3.656, 12.69], [-5.342, 2.49, 13.498], [-3.453, 6.057, 13.488], [-1.586, 2.496, 13.488], [-7.251, 6.051, 13.498], [-1.587, 0.212, 15.094], [-7.252, 3.78, 15.083], [-5.342, 0.219, 15.083], [-3.452, 3.772, 15.094], [-3.454, 6.176, 15.892], [-1.587, 2.615, 15.893], [-7.242, 6.191, 15.873], [-5.352, 2.63, 15.874]]}, "structure_relaxed_in_r2scan": {"lattice_angstrom": [[0.0, 7.121, 0.0], [-7.553, 0.0, 0.0], [2.52, 0.045, 28.508]], "species": ["Ir", "Ir", "Ir", "Ir", "Ir", "Ir", "Ir", "Ir", "P", "P", "P", "P", "Ir", "Ir", "Ir", "Ir", "C", "C", "C", "C", "C", "C", "C", "C", "C", "C", "C", "C", "C", "C", "C", "C", "C", "C", "C", "C", "C", "C", "C", "C", "C", "C", "C", "C", "C", "C", "C", "C", "C", "C", "C", "C", "C", "C", "C", "C", "C", "C", "C", "C", "C", "C", "C", "C", "C", "C", "C", "C", "C", "C", "C", "C", "C", "C", "C", "C", "C", "C", "C", "C", "C", "C", "C", "C", "C", "C", "C", "C", "C", "C", "C", "C", "C", "C", "C", "C", "C", "C", "C", "C", "C", "C", "C", "C", "C", "C", "C", "C", "C", "C", "C", "C", "C", "C", "C", "C", "C", "C", "C", "C", "C", "C", "C", "C", "C", "C", "C", "C", "C", "C", "C", "C", "C", "C", "C", "C", "C", "C", "C", "C", "C", "C", "C", "C", "C", "C", "C", "C", "C", "C", "C", "C", "C", "C", "C", "C", "C", "C", "C", "C", "Ir", "Ir", "Ir", "Ir", "P", "P", "P", "P", "Ir", "Ir", "Ir", "Ir", "Ir", "Ir", "Ir", "Ir", "P", "P", "P", "P", "Ir", "Ir", "Ir", "Ir", "Ir", "Ir", "Ir", "Ir", "P", "P", "P", "P"], "cartesian_positions_angstrom": [[-0.293, 5.009, -11.917], [-2.246, 1.449, -11.919], [-5.98, 1.402, -11.846], [-4.111, 4.964, -11.85], [-2.165, 6.283, -10.297], [-0.373, 2.722, -10.294], [-4.086, 2.658, -10.19], [-6.007, 6.214, -10.19], [-0.373, 4.977, -9.601], [-2.167, 1.42, -9.604], [-5.945, 1.396, -9.5], [-4.146, 4.961, -9.507], [-3.972, 0.239, -8.494], [-6.118, 3.792, -8.491], [-2.275, 4.148, -8.48], [-0.271, 0.577, -8.489], [-2.491, 2.647, -6.976], [-3.802, 1.793, -6.986], [-6.274, 5.35, -6.988], [-0.029, 6.208, -6.978], [-5.101, 2.638, -6.923], [-1.187, 1.822, -6.932], [-1.331, 5.383, -6.928], [-4.975, 6.197, -6.928], [-2.572, 6.246, -6.838], [-7.497, 2.686, -6.845], [-3.736, 5.375, -6.796], [-6.334, 1.817, -6.787], [-1.278, 4.464, -5.676], [-1.244, 0.904, -5.678], [-5.021, -0.001, -5.671], [-2.509, 3.538, -5.672], [-5.044, 3.564, -5.671], [-6.284, 4.48, -5.676], [-6.304, 0.832, -5.672], [-3.765, 4.399, -5.672], [-2.53, 0.067, -5.666], [-3.788, 0.928, -5.672], [-0.012, 7.098, -5.673], [0.007, 3.626, -5.67], [-6.293, 5.346, -4.408], [-5.034, 6.228, -4.408], [-1.263, 5.346, -4.407], [-6.299, 1.781, -4.4], [-2.512, 2.668, -4.411], [-0.003, 6.228, -4.41], [-1.253, 1.786, -4.406], [-5.041, 2.67, -4.41], [-2.518, 6.239, -4.407], [-3.774, 5.342, -4.401], [-3.779, 1.792, -4.403], [-7.552, 2.682, -4.41], [0.0, 0.0, -3.147], [-1.259, 4.451, -3.147], [0.0, 3.561, -3.147], [-1.259, 0.89, -3.147], [-5.036, 0.0, -3.147], [-6.294, 4.451, -3.147], [-5.036, 3.561, -3.147], [-6.294, 0.89, -3.147], [-2.518, 0.0, -3.147], [-3.777, 4.451, -3.147], [-2.518, 3.561, -3.147], [-3.777, 0.89, -3.147], [-6.294, 1.78, -1.888], [0.0, 6.231, -1.888], [-6.294, 5.341, -1.888], [0.0, 2.67, -1.888], [-3.777, 1.78, -1.888], [-5.036, 6.231, -1.888], [-3.777, 5.341, -1.888], [-5.036, 2.67, -1.888], [-1.259, 1.78, -1.888], [-2.518, 6.231, -1.888], [-1.259, 5.341, -1.888], [-2.518, 2.67, -1.888], [-5.036, 3.561, -0.629], [-6.294, 0.89, -0.629], [-5.036, 0.0, -0.629], [-6.294, 4.451, -0.629], [-2.518, 3.561, -0.629], [-3.777, 0.89, -0.629], [-2.518, 0.0, -0.629], [-3.777, 4.451, -0.629], [0.0, 3.561, -0.629], [-1.259, 0.89, -0.629], [0.0, 0.0, -0.629], [-1.259, 4.451, -0.629], [-3.777, 5.341, 0.629], [-5.036, 2.67, 0.629], [-3.777, 1.78, 0.629], [-5.036, 6.231, 0.629], [-1.259, 5.341, 0.629], [-2.518, 2.67, 0.629], [-1.259, 1.78, 0.629], [-2.518, 6.231, 0.629], [-6.294, 5.341, 0.629], [-7.553, 2.67, 0.629], [-6.294, 1.78, 0.629], [-7.553, 6.231, 0.629], [-2.518, 0.0, 1.888], [-3.777, 4.451, 1.888], [-2.518, 3.561, 1.888], [-3.777, 0.89, 1.888], [0.0, 0.0, 1.888], [-1.259, 4.451, 1.888], [0.0, 3.561, 1.888], [-1.259, 0.89, 1.888], [-5.036, 0.0, 1.888], [-6.294, 4.451, 1.888], [-5.036, 3.561, 1.888], [-6.294, 0.89, 1.888], [-1.259, 1.78, 3.147], [-2.518, 6.231, 3.147], [-1.259, 5.341, 3.147], [-2.518, 2.67, 3.147], [-6.294, 1.78, 3.147], [-7.553, 6.231, 3.147], [-6.294, 5.341, 3.147], [-7.553, 2.67, 3.147], [-3.777, 1.78, 3.147], [-5.036, 6.231, 3.147], [-3.777, 5.341, 3.147], [-5.036, 2.67, 3.147], [-1.252, 4.455, 4.405], [-3.783, 0.89, 4.403], [-2.524, 0.003, 4.408], [-7.548, 0.005, 4.409], [-5.036, 7.111, 4.408], [-0.001, 3.55, 4.408], [-2.511, 3.567, 4.404], [-6.288, 0.888, 4.409], [-1.263, 0.881, 4.405], [-5.043, 3.57, 4.407], [-3.773, 4.442, 4.407], [-6.304, 4.449, 4.408], [-1.277, 1.754, 5.67], [-5.026, 6.173, 5.674], [-3.787, 1.842, 5.672], [-1.249, 5.401, 5.674], [-5.043, 2.705, 5.673], [-7.545, 6.26, 5.674], [-3.766, 5.314, 5.671], [-0.013, 2.607, 5.673], [-6.312, 5.336, 5.676], [-6.274, 1.777, 5.675], [-2.51, 2.681, 5.672], [-2.529, 6.235, 5.673], [-3.816, 0.858, 6.788], [-1.218, 4.421, 6.796], [-4.984, 7.115, 6.847], [-0.054, 3.551, 6.843], [-6.227, 0.859, 6.929], [-6.367, 4.417, 6.928], [-2.58, 0.039, 6.926], [-2.457, 3.6, 6.93], [-7.527, 0.027, 6.98], [-1.282, 0.886, 6.982], [-5.067, 3.589, 6.981], [-3.756, 4.445, 6.983], [-7.306, 5.649, 8.483], [-5.303, 2.096, 8.489], [-3.599, 6.002, 8.49], [-1.452, 2.436, 8.494], [-3.425, 1.276, 9.501], [-1.626, 4.835, 9.506], [-5.406, 4.817, 9.602], [-7.2, 1.255, 9.604], [-3.486, 3.579, 10.19], [-1.566, 0.018, 10.19], [-7.199, 3.512, 10.297], [-5.407, 7.072, 10.295], [-3.459, 1.271, 11.847], [-1.591, 4.831, 11.849], [-5.326, 4.785, 11.918], [-7.28, 1.225, 11.92], [-1.598, 0.056, 12.642], [-7.251, 3.65, 12.665], [-5.353, 0.091, 12.663], [-3.454, 3.618, 12.642], [-5.368, 2.487, 13.463], [-3.476, 6.076, 13.472], [-1.576, 2.516, 13.473], [-7.235, 6.048, 13.464], [-1.575, 0.203, 15.036], [-7.235, 3.791, 15.046], [-5.368, 0.231, 15.046], [-3.476, 3.763, 15.037], [-3.454, 6.222, 15.867], [-1.598, 2.662, 15.868], [-7.25, 6.189, 15.844], [-5.353, 2.628, 15.846]]}}], "run_times": ["structure search with the learned potential PET-MAD (192 atoms): 1,682 s on 16 vCPUs (AMD EPYC).", "r²SCAN relaxation in our DFT code (192 atoms): 246 s on 16 vCPUs (AMD EPYC).", "r²SCAN single point in our DFT code (192 atoms): 283 s on 16 vCPUs (AMD EPYC)."]}